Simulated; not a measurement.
{"material": "amorphous Si₈₉B₁₁ oxynitride with 10% N", "nominal_atomic_percent": {"B": 3.86, "N": 6.49, "O": 58.45, "Si": 31.2}, "how_its_cells_were_made": "The learned potential PET-MAD-S 1.6 cooled 6 melts of about 98 atoms (starting temperature 4200 to 4500 K) at 120 K/ps, with its pressure corrected to DFT's, to 45% of their starting temperature, and then to 300 K in a few ps. VASP, in r²SCAN+rVV10 without spin, then relaxed each glass's atoms and volume at 0 K. Springs kept the hot anions from pairing. So fast a quench leaves more disorder than a real glass has, and the composition may really crystallise or unmix.", "caution": "Some of these results are doubtful; see the notes after them.", "cells": 6, "density": {"method": "The volume that VASP's r²SCAN+rVV10 gave after the learned potential's quench.", "known_error": "It was 4% from the measured density (root mean square) in 45 oxide glasses and dense films.", "caution": "Some of these results are doubtful; see the notes after them.", "g_per_cm3": 2.3, "notes_on_the_results": {"caution": ["In cell 4, 9.7% of the volume lies over 2.2 Å from any atom, where another cell of this glass has 2%. Such holes can put the density, the conductivity and the dielectric constants far under a dense film's."]}}, "thermal_conductivity": {"method": "Calculated by the harmonic theory of Allen and Feldman, in r²SCAN+rVV10 without spin, by our plane-wave PAW DFT code. That relaxed each cell's atoms again at its volume, to 0.003 eV/Å, and found its force constants by perturbation theory, at 500 eV and Γ. They were interpolated to 4×4×4 wavevectors, with the long-ranged forces of the Born charges. A mode's diffusivity sums its couplings to the others by the heat flux, and we gave that sum's delta function a Gaussian's standard deviation of 1.6 to 1.7 meV, which is four spacings of the lower half of the modes. The modes have Bose–Einstein statistics, and the structure is frozen at every temperature. Anharmonicity, the long free paths of sound waves, any electrons' heat and a film's interfaces are left out.", "known_error": "It usually reads low, and it failed its check on films. For about 55 bulk oxide glasses at room temperature, it gave a median 0.8 of the measured value, and 0.65 to 1.1 for eight in ten. About a quarter of those were measured as diffusivities, which we multiplied by our own heat capacities. For 19 oxide and nitride films the median was 0.8 too, but that range was 0.5 to 1.6, and it predicted the changes between one laboratory's films no better than assuming none. In–Zn and In–Ga–Zn oxides read 0.45 to 0.75, and no oxide of Hf or Zr could be checked. Other temperatures are nearly unchecked, and the cold values can be much lower still, as Si₃N₄'s was at 100 K.", "numerical_tests": "In tests on three to fourteen oxide cells each, other k-points, a higher cutoff or HSE06 moved the value at 300 K by under 2%. Twice the atoms moved Al₂O₃'s by 2%, and SiO₂'s by −1 ± 8%. VASP's force constants, with our own sum, agreed within 3% in two cells.", "at_300_k_w_per_m_k": 0.94, "its_standard_error_over_the_cells": 0.03, "by_cell_at_300_k_w_per_m_k": {"1": 1.0, "2": 0.896, "3": 1.02, "4": 0.899, "5": 0.871, "6": 0.947}, "thermal_diffusivity_at_300_k_mm2_per_s": 0.554, "by_temperature_w_per_m_k": {"100 K": 0.449, "150 K": 0.637, "200 K": 0.769, "250 K": 0.866, "300 K": 0.94, "400 K": 1.04, "500 K": 1.11, "600 K": 1.15}}, "minimum_thermal_conductivity": {"method": "Cahill and Pohl's formula, for comparison, with the speeds of sound from Voigt's averages of VASP's r²SCAN+rVV10 elastic constants. For those a learned potential proposed how the ions follow a strain.", "known_error": "For about 75 oxides and nitrides, the value at 300 K was a median 1.0 times the measured one, and 0.7 to 1.6 for eight in ten. Such cells' Young's moduli average about a fifth under the measured ones, so the speeds are probably a tenth low.", "longitudinal_and_transverse_speeds_km_per_s": [6.27, 3.77], "at_300_k_w_per_m_k": 1.1, "at_high_temperature_w_per_m_k": 1.3}, "thermodynamics": {"method": "Our harmonic sums over the same r²SCAN+rVV10 modes of our DFT code, at constant volume.", "known_error": "They weren't checked against measurements. They leave out anharmonicity, expansion, the glass transition and the configurational entropy.", "heat_capacity_j_per_g_k": {"100 K": 0.251, "150 K": 0.402, "200 K": 0.532, "250 K": 0.643, "300 K": 0.738, "400 K": 0.885, "500 K": 0.987, "600 K": 1.06}, "vibrational_entropy_at_300_k_j_per_k_and_mole_of_atoms": 13.2, "zero_point_energy_mev_per_atom": 108.0}, "vibrations": {"method": "Our sums over the same harmonic r²SCAN+rVV10 modes and Allen–Feldman diffusivities of our DFT code, with the cells pooled. A participation ratio is 1 where all atoms share a mode's energy equally.", "known_error": "They weren't checked against measurements. In four cells of various glasses, VASP's wavenumbers agreed within about 5 cm⁻¹ (root mean square). So small a cell describes the lowest band poorly, and overstates a localised mode's participation ratio.", "columns": ["per cent of the modes", "their mean diffusivity in mm²/s", "per cent of the conductivity at 300 K", "their mean participation ratio at Γ", "per cent of the infrared intensity at Γ, by the Born charges of every cell"], "by_wavenumber_per_cm": {"0 to 100": [5.0, 1.017, 15.9, 0.46, 0.0], "100 to 200": [10.9, 0.828, 27.1, 0.49, 0.2], "200 to 300": [11.3, 0.647, 20.3, 0.47, 0.7], "300 to 400": [13.1, 0.504, 16.5, 0.48, 3.5], "400 to 500": [11.3, 0.357, 8.8, 0.46, 8.5], "500 to 600": [5.4, 0.304, 3.0, 0.39, 3.1], "600 to 700": [5.8, 0.345, 3.0, 0.3, 2.8], "700 to 800": [6.7, 0.31, 2.4, 0.31, 4.0], "800 to 900": [6.9, 0.155, 1.0, 0.22, 9.1], "900 to 1000": [5.1, 0.109, 0.4, 0.13, 13.9], "1000 to 1100": [7.1, 0.196, 0.7, 0.18, 28.5], "1100 to 1200": [6.3, 0.255, 0.6, 0.19, 12.7], "1200 to 1300": [2.7, 0.166, 0.1, 0.1, 4.7], "1300 to 1400": [1.3, 0.139, 0.0, 0.05, 4.5], "1400 to 1500": [0.8, 0.118, 0.0, 0.03, 3.2], "1500 to 1600": [0.1, 0.019, 0.0, 0.03, 0.3], "1900 to 2000": [0.1, 0.024, 0.0, 0.02, 0.4]}}, "dielectric_response": {"method": "Perturbation theory in r²SCAN+rVV10 by our DFT code, on a shifted 2×2×2 mesh, with the ions' part from the harmonic modes at Γ. One soft mode can dominate that part in a cell, so these are medians over every cell.", "known_error": "These weren't themselves checked against measurements. In 356 oxide cells both constants were a median 2% above those of a method in VASP, whose static constant erred by about 25% against measured oxides. That one was 1.6 to 1.8 times too high for five of nine films with much La or Zr, and only 0.4 to 0.6 of the four highest measured constants, those of Nb₂O₅, SrTa₂O₆, LaLuO₃ and a bismuth borate.", "electronic_dielectric_constant": 2.31, "static_dielectric_constant": 4.13, "mean_born_charges_e": {"B": 2.21, "N": -1.92, "O": -1.66, "Si": 3.21}}, "notes_on_the_results": {"caution": ["In these cells, as last relaxed in r²SCAN+rVV10 by our DFT code, boron has only two neighbours within 2 Å at 1 of 22 sites. The learned potential's fast quench often leaves such atoms, which a real glass needn't have. In r²SCAN+rVV10, cells with them typically have a harmonic mode at 1,800 to 2,100 cm⁻¹, which cells without them lack."]}, "run_times": ["r²SCAN+rVV10 relaxation, perturbation theory with a field and Allen–Feldman sums in our DFT code, 6 runs (97 to 100 atoms): 356 to 461 s each on 16 vCPUs (AMD EPYC)."]}